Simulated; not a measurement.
{"formula": "BaMnO3", "space_group": "P6_3cm", "property": "band gap", "method": {"name": "HSE06, without phonons or spin–orbit coupling", "program": "dft", "known_error": "In our tests on 44 magnetic insulators of 3d metals, HSE06 missed the measured gap, mostly an edge of absorption, by 0.7 eV on average, and was usually too wide."}, "notes": ["Excitations within a partly filled d shell can absorb light far below this gap.", "The remaining notes are on the crystal's structure and ground state.", "r²SCAN+U can choose the wrong magnetic order, or give one to a crystal that really has none."], "structure": {"cell": {"a": 9.906, "c": 4.868}, "sites": [["Ba", "6c", 0.3338, 0, 0], ["Mn", "2a", 0, 0, 0.1895], ["Mn", "4b", "1/3", "2/3", 0.2933], ["O", "6c", 0.1477, 0, 0.4375], ["O", "12d", 0.1856, 0.5188, 0.5448]], "relaxed_in": "r²SCAN+U (U = 1.7 eV on Mn)", "starting_structure": "a measured one from the Crystallography Open Database"}, "values": {"band_gap_eV": 4.01, "gap_type": "direct", "valence_top_at": "Γ", "conduction_bottom_at": "Γ", "least_direct_gap_eV": 4.01, "sizes_of_the_largest_moments_within_atomic_spheres_μB": {"Mn": 2.58}}, "measured": ["Measured: ordered moment 1.31 μB (for Mn, at 1.7 K, by neutron diffraction, on a powder)."], "ground_state": {"method": "r²SCAN+U", "program": "dft", "energy_above_hull_meV_per_atom": 0, "band_gap_eV": 2.87, "magnetic_order": "antiferromagnetic"}, "run_times": {"this_property": ["HSE06 single point with band energies (30 atoms, 45 k-points, bands at 4 k-points, spin-polarised): 2.8 min on 32 vCPUs (AMD EPYC)."]}}